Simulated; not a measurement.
{"formula": "ThH2S", "space_group": "Pmmn", "property": "spin–orbit splittings at the band edges", "method": {"name": "r²SCAN with spin–orbit coupling", "program": "dft", "known_error": "In our tests on 11 semiconductors with no atom heavier than tellurium, r²SCAN's split-off energies were typically 5% under the measured ones (in Carrier and Wei, arXiv:cond-mat/0403409), while its gaps are usually too narrow, and its spin splittings have had only one test against measurement (Sakano et al., arXiv:1205.3005)."}, "notes": ["The bands, and so the gap, were made self-consistent with spin–orbit coupling, with no atom moved.", "The crystal has an inversion, which with time reversal keeps every level twofold, so no band's spins are split.", "Coordinates of k are in the reciprocal axes of the conventional cell.", "The remaining notes are on the crystal's structure and ground state.", "The gap in r²SCAN is typically 20 to 30% too narrow, by our tests."], "structure": {"origin_choice": 2, "cell": {"a": 3.93, "b": 5.547, "c": 5.259}, "sites": [["Th", "2a", 0.25, 0.25, 0.2052], ["H", "4e", 0.25, 0.5487, 0.8989], ["S", "2b", 0.25, 0.75, 0.3951]], "relaxed_in": "r²SCAN", "starting_structure": "a calculated one from the Alexandria database"}, "values": {"r²SCAN_gap_without_the_coupling_eV": 2.3, "r²SCAN_gap_with_the_coupling_eV": 2.23, "valence_top_at": "near k = (0.04, 0, 0.5)", "conduction_bottom_at": "zone-boundary point k = (0, 0, 0.5)", "valence_spin_splitting_meV": 0, "valence_spin_splitting_coefficient_α_eV_Å": 0, "conduction_spin_splitting_meV": 0, "conduction_spin_splitting_coefficient_α_eV_Å": 0}, "ground_state": {"method": "r²SCAN", "program": "dft", "energy_above_hull_meV_per_atom": 0, "magnetic_order": "none"}, "notes_on_the_results": {"notes": ["Without the coupling, neither edge is a threefold level that lies clear of the other bands, so no split-off energy is given."]}, "run_times": {"this_property": ["r²SCAN+SOC single point with band energies (8 atoms, 72 k-points, with a search for the band edges over many further k-points): 9 s on 16 vCPUs (AMD EPYC)."]}}